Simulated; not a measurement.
{"formula": "Ba2AgWO6", "space_group": "C2/m", "property": "band gap", "method": {"name": "HSE06, without phonons or spin–orbit coupling, but for the values that name the coupling", "program": "dft", "known_error": "We have no test on such magnets, and in our tests on 44 magnetic insulators of 3d metals HSE06 missed the measured gap by 0.7 eV on average."}, "notes": ["Whether the gap is direct is judged in the zone of the magnetic cell, which is twice as large as the crystal's primitive cell and folds its bands.", "That is with the moments along c, and is only an estimate, since a magnet's band edges may be other states in the two methods.", "The remaining notes are on the crystal's structure and ground state.", "r²SCAN can choose the wrong magnetic order, or give one to a crystal that really has none."], "values": {"band_gap_eV": 1.87, "gap_type": "indirect", "least_direct_gap_eV": 1.92, "band_gap_with_spin_orbit_eV": 1.86, "sizes_of_the_largest_moments_within_atomic_spheres_μB": {"Ag": 0.52}}, "structure": {"cell": {"a": 10.542, "b": 5.727, "c": 5.769, "beta": 122.89}, "sites": [["Ag", "2a", 0, 0, 0], ["Ba", "4i", 0.2498, 0, 0.7443], ["W", "2d", 0, 0.5, 0.5], ["O", "4i", 0.2865, 0, 0.2437], ["O", "8j", 0.0236, 0.263, 0.2894]], "relaxed_in": "r²SCAN", "starting_structure": "a calculated one from the Alexandria database"}, "ground_state": {"method": "r²SCAN", "program": "dft", "energy_above_hull_meV_per_atom": 42, "band_gap_eV": 0.57, "band_gap_with_spin_orbit_eV": 0.56, "magnetic_order": "antiferromagnetic"}, "notes_on_the_results": {"notes": ["The gap with spin–orbit coupling is HSE06's, less the 0.01 eV that the coupling takes from the gap in r²SCAN on this structure."]}, "run_times": {"this_property": ["HSE06 single point with band energies (20 atoms, 24 k-points, bands at 8 k-points, spin-polarised): 77 s on 16 vCPUs (AMD EPYC)."]}}